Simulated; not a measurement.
{"formula": "Mg4ZnGa2", "space_group": "R-3m", "property": "plasma frequency and Fermi velocity", "method": {"name": "r²SCAN", "program": "The DFT code and BoltzTraP2 26.3.1", "known_error": "In our tests on 28 metals, its plasma frequencies missed the measured ones by 13% in the median and were mostly too high, most of all in the magnets Fe and FeSn, at 1.7 and 2.6 times the measured."}, "notes": ["BoltzTraP2 interpolated the bands from 1030 irreducible k-points. The sums over the Fermi surface are at 300 K, without spin–orbit coupling. The plasma frequency is Drude's, unscreened. All electrons are taken to have one mean free path λ, which isn't calculated. Correlations that make electrons heavier are left out."], "values": {"plasma_frequency_eV": 5.95, "rms_fermi_velocity_1e5_m_per_s": 8.59, "resistivity_times_mean_free_path_1e-16_ohm_m2": 12.5, "lowest_plasma_frequency_eV": 5.91, "highest_plasma_frequency_eV": 5.97, "resistivity_times_mean_free_path_along_best_axis_1e-16_ohm_m2": 12.3, "resistivity_times_mean_free_path_along_worst_axis_1e-16_ohm_m2": 12.9}, "structure": {"cell": {"a": 4.609, "c": 22.584}, "sites": [["Mg", "6c", 0, 0, 0.1271], ["Mg", "6c", 0, 0, 0.3776], ["Zn", "3a", 0, 0, 0], ["Ga", "6c", 0, 0, 0.2501]], "relaxed_in": "r²SCAN", "starting_structure": "a calculated one from the Alexandria database"}, "ground_state": {"method": "r²SCAN", "program": "dft", "energy_above_hull_meV_per_atom": 68, "magnetic_order": "none"}, "notes_on_the_results": {"notes": ["The plasma frequency is 5.97 eV in the ab plane and 5.91 along c, with a root mean square of 5.95. On their own k-mesh, these sums have 0.36 states per eV and atom at the Fermi level.", "The resistivity times λ is 12.3 × 10⁻¹⁶ Ω m² in the ab plane and 12.9 along c, with a harmonic mean of 12.5."]}, "run_times": {"this_property": ["r²SCAN single point with band energies, 2 runs (7 atoms, 392 k-points): 8 s (bands at 58 k-points) and 12 s (bands at 144 k-points) on 4 vCPUs (AMD EPYC).", "r²SCAN single point with band energies, 5 runs (7 atoms, 392 k-points): from 6 s (bands at 320 k-points) to 13 s (bands at 1,030 k-points) on 16 vCPUs (AMD EPYC), summing to 43 s.", "BoltzTraP2, band interpolation and Boltzmann transport, 4 runs (7 atoms, 6 bands): from 11 s (58 irreducible k-points) to 19 s (1,030 irreducible k-points) on 4 vCPUs (AMD EPYC), summing to 55 s.", "Together these used 16 vCPU-minutes."]}}